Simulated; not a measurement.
{"formula": "GaMo4S8", "space_group": "F-43m", "property": "relaxed structure and ground state", "method": {"name": "optB86b-vdW", "program": "VASP 6.6.1", "in_general": "The crystal is relaxed with density functional theory in VASP, a plane-wave PAW code, using optB86b-vdW, a nonlocal van der Waals functional, with spin. DFT starts from a learned potential's guess (PET-MAD or PET-OMat) where that lies near the starting structure, and from the starting structure too where the guess goes far. A few collinear magnetic orders are tried wherever a moment survives, and the relaxation keeps the starting symmetry unless such an order lowers it. All this is at 0 K, for perfectly ordered crystals, without zero-point energy, spin–orbit coupling or a Hubbard U. VASP gives the energies, forces and stresses, and our own optimiser moves the atoms and the cell, with the stress corrected for the finite cutoff.", "caveats": ["The ground state's runs didn't search the filling of the open d or f shell, so a state of lower energy, perhaps with a gap, may have been missed."]}, "caution": "Some of these results are doubtful; see the notes after them.", "structure": {"cell": {"a": 9.745}, "sites": [["Ga", "4a", 0, 0, 0], ["Mo", "16e", 0.3976, 0.3976, 0.3976], ["S", "16e", 0.1359, 0.1359, 0.1359], ["S", "16e", 0.6346, 0.6346, 0.6346]], "relaxed_in": "optB86b-vdW", "starting_structure": "a measured one from the Crystallography Open Database", "before_relaxation": {"space_group": "F-43m", "cell": {"a": 9.74}, "sites": [["Ga", "4a", 0, 0, 0], ["Mo", "16e", 0.3974, 0.3974, 0.3974], ["S", "16e", 0.135, 0.135, 0.135], ["S", "16e", 0.6343, 0.6343, 0.6343]]}}, "values": {"volume_Å3_per_atom": 17.8, "density_g_per_cm3": 5.1, "formation_energy_eV_per_atom": -0.864, "band_gap_eV": 0.0, "magnetic_order": "ferromagnetic", "net_spin_moment_μB_per_formula_unit": 1.0, "largest_atomic_spin_moment_μB": 0.16}, "measured": ["Measured at an unlisted temperature: a = 9.740 Å (Journal of Solid State Chemistry, 1984; COD 1008242). The relaxed volume is 0.1% larger. In the measured cell, the relaxed fractional coordinates put every atom within 0.02 Å of its measured place."], "notes_on_the_results": {"notes": ["Relaxed GaMo₄S₈: space group F-43m, 13 atoms in the primitive cell, 17.80 Å³ per atom, 5.10 g/cm³", "Neighbours: Ga has 4 S at 2.29 Å [GaS₄ tetrahedron]. Mo has 6 S (3 at 2.35 and 3 at 2.59 Å) and 3 Mo at 2.82 Å [MoS₆ octahedron, uneven bonds, angles 75 to 104°]. S1 has 1 Ga at 2.29 Å and 3 Mo at 2.59 Å. S2 has 3 Mo at 2.35 Å.", "Formation energy: −0.864 eV per atom, from α-Ga (space group Cmce), bcc Mo (space group Im-3m) and orthorhombic S₈ (space group Fddd).", "Magnetism: ferromagnetic, with a net moment of 1.00 μB per formula unit (μ₀M = 0.050 T). The moments within atomic spheres, whose radii are about 0.4 of each atom's shortest bond and so grow with it, are Mo 0.16 μB. DFT often gives a metal weak moments that the real one lacks, so these may not be real.", "This is the lowest state found from 13 collinear starts. On the structure relaxed from parallel spins, rougher runs with fewer k-points give the states these energies in meV per Mo: parallel, 0; no moments, +5.5. With the full k-points, and relaxed only where that promised a gain, the best other state lies 5.4 meV per Mo higher.", "The Mo ions lie on a symmetry axis with their d level partly filled. Uniform strains that split it led to no clearly lower state, but no run started from a Jahn–Teller distortion that alternates from ion to ion. So optB86b-vdW could have missed a gap that needs such a distortion, or an order of the orbitals or charges.", "Band gap (optB86b-vdW): none, so it is a metal. Its Fermi level lies less than 0.1 eV below a gap of about 1.1 eV, with 1 hole between them for every 13 atoms. The density of states at the Fermi level, averaged over about 0.1 eV, is 0.79 per eV per atom. Its spin polarisation is 69%, in favour of the minority spin. It is a half-metal: the majority spin has a gap of 1.23 eV, with the Fermi level 0.08 eV above the gap's lower edge. But the average reaches an edge of that gap, so the polarisation isn't a half-metal's 100% in the other spin, and the crystal may only be near one."]}, "run_times": {"this_calculation": ["VASP, optB86b-vdW single point, 17 runs (13 atoms): from 36 s (5×5×5 k-mesh, light settings) to 3.1 min (4×4×4 k-mesh, spin-polarised, light settings) on 16 vCPUs, summing to 28 min.", "VASP, optB86b-vdW single point, 3 runs (26 atoms, 64 k-points, spin-polarised, light settings): 3.1 to 5.5 min each on 32 vCPUs, summing to 12 min.", "The learned potential PET-OMat, finite-difference Hessian to precondition DFT's relaxation, 4 runs (13 atoms): 8 to 12 s each on 4 vCPUs (AMD EPYC), summing to 42 s.", "VASP, optB86b-vdW relaxation, 4 runs (13 atoms, spin-polarised): from 4.4 min (5×5×5 k-mesh, 4 steps) to 9.2 min (5×5×5 k-mesh, 6 steps) on 16 vCPUs, summing to 28 min.", "VASP, optB86b-vdW single point with band energies (13 atoms, 6×6×6 k-mesh, bands at 32 k-points, spin-polarised): 4.4 min on 16 vCPUs (AMD EPYC).", "Together these used 23 vCPU-hours."]}}